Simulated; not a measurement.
{"formula": "Pd2Cu4Au5", "space_group": "P-1", "property": "plasma frequency and Fermi velocity", "method": {"name": "r²SCAN", "program": "The DFT code and BoltzTraP2 26.3.1", "known_error": "In our tests on 28 metals, its plasma frequencies missed the measured ones by 13% in the median and were mostly too high, most of all in the magnets Fe and FeSn, at 1.7 and 2.6 times the measured."}, "notes": ["The sums over the Fermi surface are at 300 K, without spin–orbit coupling. The plasma frequency is Drude's, unscreened. All electrons are taken to have one mean free path λ, which isn't calculated. Correlations that make electrons heavier are left out."], "caution": "Some of these results are doubtful; see the notes after them.", "values": {"plasma_frequency_eV": 6.29, "rms_fermi_velocity_1e5_m_per_s": 8.97, "resistivity_times_mean_free_path_1e-16_ohm_m2": 11.6, "lowest_plasma_frequency_eV": 5.44, "highest_plasma_frequency_eV": 6.91, "resistivity_times_mean_free_path_along_best_axis_1e-16_ohm_m2": 9.84, "resistivity_times_mean_free_path_along_worst_axis_1e-16_ohm_m2": 14.8}, "structure": {"cell": {"a": 4.726, "b": 4.863, "c": 7.364, "alpha": 88.19, "beta": 83.76, "gamma": 78.25}, "sites": [["Pd", "2i", 0.0803, 0.8222, 0.6424], ["Cu", "2i", 0.1791, 0.6371, 0.2756], ["Cu", "2i", 0.4536, 0.0954, 0.186], ["Au", "1a", 0, 0, 0], ["Au", "2i", 0.287, 0.4381, 0.9086], ["Au", "2i", 0.3612, 0.2735, 0.5441]], "relaxed_in": "r²SCAN", "starting_structure": "a calculated one from the Alexandria database"}, "ground_state": {"method": "r²SCAN", "program": "dft", "energy_above_hull_meV_per_atom": 32, "magnetic_order": "none"}, "notes_on_the_results": {"notes": ["The plasma frequency is 6.91 eV at 9° from [110], 6.42 at 26° from [1−10] and 5.44 at 14° from [01−1], with a root mean square of 6.29. On their own k-mesh, these sums have 0.28 states per eV and atom at the Fermi level.", "The resistivity times λ is 9.84 × 10⁻¹⁶ Ω m² at 17° from [110], 11.3 at 28° from the normal to the bc plane and 14.8 at 14° from [01−1], with a harmonic mean of 11.6.", "A check of the slopes at some points suggests that the interpolation makes the plasma frequency about 3% too low."]}, "run_times": {"this_property": ["r²SCAN single point with band energies, 32 runs (11 atoms, 288 k-points): from 17 s (bands at 320 k-points) to 82 s (bands at 242 k-points) on 16 vCPUs, summing to 19 min.", "BoltzTraP2, band interpolation and Boltzmann transport, 3 runs (11 atoms): from 18 s (6 bands, 242 irreducible k-points) to 24 s (7 bands, 1,756 irreducible k-points) on 4 vCPUs (AMD EPYC), summing to 62 s.", "BoltzTraP2, band interpolation and Boltzmann transport, 2 runs (11 atoms, 7 bands): 57 s (4,915 irreducible k-points) and 9.2 min (14,044 irreducible k-points) on 32 vCPUs (Intel Xeon).", "Together these used 11 vCPU-hours."]}}